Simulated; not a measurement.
{"formula": "La2AlSb4", "space_group": "P-4m2", "property": "surface energy and work function", "of": {"face": "(1 0 0)", "termination": "half a plane of LaSb2, with LaAlSb2 at 2.19 Å beneath it as cut"}, "method": {"name": "r²SCAN+rVV10 on a slab", "program": "dft", "known_error": "In our r²SCAN tests, work functions were 0.2 eV too low on average and up to 0.7 (37 faces of 16 crystals), and five elements' mean surface energies within 21% of measurement; compounds' are untested."}, "notes": ["The surface stress is rough: in our test on one face of a metal, it went from 0.8 to 1.9 N/m with the mesh and the thickness.", "The cut leaves half of one plane on each side, and a face that ends in a whole plane can have very different values.", "The cut breaks 12.8 La–Sb (3.33 to 3.34 Å), 4.3 Sb–Sb (3.10 Å), 2.1 Al–Sb (2.71 Å) and 2.1 La–Al (3.57 Å) bonds per nm², for the two new faces together.", "The slab is bare and stoichiometric. A learned potential (PET-OMat) chose its cut and starting positions, from which r²SCAN+rVV10 relaxed it. A reconstruction may have been missed, and no other thickness was tried.", "The values leave out spin–orbit coupling."], "values": {"surface_energy_J_per_m2": 0.93, "work_function_eV": 4.21, "tensile_surface_stress_averaged_over_directions_N_per_m": 1.1, "outer_atoms_move_out_from_slab_middle_A": {"La": -0.28, "Sb": -0.07}}, "structure": {"cell": {"a": 4.389, "c": 10.658}, "sites": [["La", "2g", 0, 0.5, 0.2639], ["Al", "1a", 0, 0, 0], ["Sb", "1c", 0.5, 0.5, 0.5], ["Sb", "1d", 0, 0, 0.5], ["Sb", "2g", 0, 0.5, 0.8505]], "relaxed_in": "r²SCAN+rVV10", "starting_structure": "a calculated one from the Alexandria database", "slab": {"atoms": 56, "thickness_A": 17.6, "surface_cell": {"a": 4.39, "b": 21.32, "gamma": 90.0}}}, "ground_state": {"method": "r²SCAN+rVV10", "program": "dft", "energy_above_hull_meV_per_atom": 31, "magnetic_order": "none"}, "notes_on_the_results": {"notes": ["Another cut of this face gives 0.94 J/m², as the mean of its two sides."]}, "run_times": {"this_property": ["The learned potential PET-OMat, first guess at the structure, which DFT may not use (7 atoms): 28 s on 4 vCPUs (AMD EPYC).", "The learned potential PET-OMat, screening and relaxations of candidate slabs, 3 runs (at most 112 atoms): from 25 s (1 face) to 2.8 min (12 faces) on 16 vCPUs, summing to 4.1 min.", "r²SCAN+rVV10 relaxation in a fixed cell, 6 runs (cell with vacuum): from 47 s (28 atoms, 36 k-points, 4 steps) to 4.8 min (56 atoms, 18 k-points, 6 steps) on 16 vCPUs, summing to 17 min.", "r²SCAN+rVV10 single point, 12 runs: from 23 s (7 atoms, 1,170 k-points) to 3.6 min (56 atoms, 25 k-points, cell with vacuum) on 16 vCPUs, summing to 15 min.", "Together these used 9.6 vCPU-hours.", "These runs were for 6 cuts of its faces together."]}}